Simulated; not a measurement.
{"formula": "Sc4CoNi2Au", "space_group": "R-3m", "property": "relaxed structure and formation energy", "method": {"name": "r²SCAN", "program": "our DFT code", "known_error": "On magnetic metals in our tests, it missed measured formation enthalpies by 0.08 eV per atom and volumes by 2% on average. Its competing phases and elements may have used any of our builds. Put on one zero, their energies agreed within 0.13 meV per atom in nine of ten, but about one magnetic run in fifty ended in another state."}, "notes": ["A learned potential took the relaxation's first steps, and DFT finished it. No distortion of lower symmetry was looked for, except any that an order of spins or orbitals brings, so the crystal may be unstable against one.", "The values with spin–orbit coupling rest on a further run, with no atom moved and the spins started along c. All the others leave it out. In our tests on six compounds, our DFT code and VASP differed by 0.01 eV per atom on average in the coupling's effect on the formation energy.", "The hull is built from a list of measured and predicted phases of these elements, in the same method. Most of those were relaxed by a learned potential and then loosely by DFT, which in a few left the potential's cell as it was.", "In our tests the cohesive energies of 22 transition metals missed by 0.4 eV per atom on average, and a compound carries its elements' errors in proportion.", "The states at the Fermi level are averaged over about 0.1 eV.", "A label such as Sc1 counts that element's sites, in the structure's order.", "Our list of phases has no other structure of this formula, so none was compared.", "r²SCAN puts the magnetic metals Cr, Fe and Co too low in energy beside many of their compounds, so one that has been made can seem unstable, most of all where that element is among its competing phases. In our tests, the formation energies of CoSb, Co₂P, Zr₂Co, HfCo₂, FeGe, FeSi and Cr₃Si lay about 0.1 to 0.2 eV per atom above measured ones, but those of Pt's alloys with Cr or Fe (CrPt₃, FePt, FePt₃ and Fe₃Pt) lay about as far below.", "r²SCAN can give a metal moments that are too large, or that the real one lacks, and can choose the wrong order."], "structure": {"cell": {"a": 4.545, "c": 22.425}, "sites": [["Sc", "6c", 0, 0, 0.1198], ["Sc", "6c", 0, 0, 0.3712], ["Co", "3a", 0, 0, 0], ["Ni", "6c", 0, 0, 0.253], ["Au", "3b", 0, 0, 0.5]], "relaxed_in": "r²SCAN", "before_relaxation": {"source": "a calculated one from the Alexandria database", "space_group": "R-3m", "cell": {"a": 4.557, "c": 22.441}, "sites": [["Sc", "6c", 0, 0, 0.1182], ["Sc", "6c", 0, 0, 0.3703], ["Co", "3a", 0, 0, 0], ["Ni", "6c", 0, 0, 0.2528], ["Au", "3b", 0, 0, 0.5]]}}, "values": {"formation_energy_eV_per_atom": -0.504, "energy_above_hull_meV_per_atom": 31, "cohesive_energy_eV_per_atom": 4.7, "band_gap_eV": 0.0, "states_at_fermi_level_per_eV_per_atom": 0.52, "unenhanced_sommerfeld_coefficient_mJ_per_K2_per_mol_of_atoms": 1.23, "density_g_per_cm3": 6.87, "volume_Å3_per_atom": 16.71, "magnetic_order": "antiferromagnetic", "kind_of_order_is_decided_in_this_method": true, "net_moment_μB_per_formula_unit": 0.0, "formation_energy_with_spin_orbit_eV_per_atom": -0.515, "band_gap_with_spin_orbit_eV": 0.0, "states_at_fermi_level_with_spin_orbit_per_eV_per_atom": 0.53, "dimensions_of_bonding": 3, "is_polar": false, "nearest_neighbours_Å": {"Sc–Ni": 2.65, "Sc–Co": 2.69, "Sc–Au": 2.83}, "neighbours": {"Sc1": "1 Co at 2.69 Å, 4 Ni (3 at 2.77 and 1 at 2.99 Å), 3 Au at 2.83 Å and 6 Sc (3 at 3.20 and 3 at 3.36 Å)", "Sc2": "4 Ni (1 at 2.65 and 3 at 2.79 Å), 3 Co at 2.76 Å, 1 Au at 2.89 Å and 6 Sc (3 at 3.13 and 3 at 3.20 Å)", "Co": "8 Sc (2 at 2.69 and 6 at 2.76 Å) and 6 Ni at 3.18 Å", "Ni": "8 Sc at 2.65 to 2.99 Å, 3 Co at 3.18 Å and 3 Au at 3.26 Å", "Au": "8 Sc (6 at 2.83 and 2 at 2.89 Å) and 6 Ni at 3.26 Å"}, "lowest_mixture_of_other_formulas": [{"formula": "Sc2CoNi", "space_group": "P4/mmm", "share_of_atoms": 0.333, "formation_energy_eV_per_atom": -0.401, "structure_is_from": "Alexandria"}, {"formula": "Sc2Au", "space_group": "Pnma", "share_of_atoms": 0.25, "formation_energy_eV_per_atom": -0.715, "structure_is_from": "the Materials Project"}, {"formula": "ScNi2", "space_group": "Fd-3m", "share_of_atoms": 0.25, "formation_energy_eV_per_atom": -0.488, "structure_is_from": "the Materials Project"}, {"formula": "Sc2CoAu", "space_group": "P4/mmm", "share_of_atoms": 0.167, "formation_energy_eV_per_atom": -0.604, "structure_is_from": "Alexandria"}], "energy_above_that_mixture_meV_per_atom": 31}, "notes_on_the_results": {"notes": ["The formation energy is relative to hcp Sc (ferromagnetic in r²SCAN, unlike the real metal; the moments lower that metal by about 40 meV per Sc atom), ferromagnetic fcc Co (lower in r²SCAN than its usual form), ferromagnetic fcc Ni and fcc Au."]}, "run_times": {"relaxation_and_ground_state": ["The learned potential PET-OMat, first guess at the structure, which DFT may not use (8 atoms): 10 s on 4 vCPUs (AMD EPYC).", "Our DFT code, r²SCAN single point, 3 runs (8 atoms): from 11 s (392 k-points, light settings) to 17 s (392 k-points, spin-polarised, light settings) on 4 vCPUs (AMD EPYC), summing to 41 s.", "Our DFT code, r²SCAN single point, 5 runs (spin-polarised): from 12 s (16 atoms, 196 k-points, light settings) to 34 s (16 atoms, 432 k-points) on 16 vCPUs (AMD EPYC), summing to 1.8 min.", "Our DFT code, r²SCAN relaxation, 2 runs (spin-polarised, 5 steps): 15 s (8 atoms, 256 k-points) and 50 s (16 atoms, 432 k-points) on 16 vCPUs.", "Our DFT code, r²SCAN single point with band energies (16 atoms, 432 k-points, bands at 104 k-points, spin-polarised): 51 s on 16 vCPUs (AMD EPYC).", "Our DFT code, r²SCAN single point with density of states (16 atoms, 100 k-points, 800-point k-mesh for the density of states, spin-polarised): 20 s on 16 vCPUs (AMD EPYC).", "Our DFT code, r²SCAN+SOC single point with density of states (16 atoms, 100 k-points, 800-point k-mesh for the density of states): 71 s on 16 vCPUs (AMD EPYC).", "Together these used 88 vCPU-minutes."]}}